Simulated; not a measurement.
{"formula": "Cs3TbTm2Se6", "space_group": "C2/m", "property": "relaxed structure and formation energy", "method": {"name": "r²SCAN+rVV10", "program": "our DFT code"}, "notes": ["A learned potential took the relaxation's first steps, and DFT finished it. No distortion of lower symmetry was looked for, except any that an order of spins or orbitals brings, so the crystal may be unstable against one.", "The hull is built from a list of measured and predicted phases of these elements, in the same method. Most of those were relaxed by a learned potential and then loosely by DFT, which in a few left the potential's cell as it was.", "A label such as Cs1 counts that element's sites, in the structure's order.", "The formation energy is relative to bcc Cs, hcp Tb (taken without spin, though weak 5d moments would lower that metal by about 20 meV per atom in r²SCAN with 4f frozen), hcp Tm (taken without spin, though weak 5d moments would lower that metal by about 25 meV per atom in r²SCAN with 4f frozen) and trigonal Se.", "Our list of phases has no other structure of this formula, so none was compared.", "Tb and Tm are calculated as trivalent, with their 4f electrons held in the core, so those moments and levels are left out. Their PAW files are pslibrary's, regenerated with an added f projector that was set by agreement with VASP.", "Holding 4f in the core leaves false steps in formation energy from one lanthanide to the next. The energy above the hull mostly cancels these steps. A frozen 4f shell overstates the lanthanides' contraction. In our r²SCAN tests against measured cells, insulators' volumes were typically 2% too large with Pr or Nd and 1 to 2% too small with Dy to Tm, against 0.5% too large with Y, La or Lu. Tm's empty 4f level may really lie below the conduction band, and narrow the gap.", "The gap in r²SCAN+rVV10 is usually too narrow, unless a real 4f level lies inside it."], "structure": {"cell": {"a": 7.227, "b": 12.518, "c": 8.647, "beta": 106.19}, "sites": [["Cs", "2a", 0, 0, 0], ["Cs", "4g", 0, 0.3346, 0], ["Tb", "2d", 0, 0.5, 0.5], ["Tm", "4h", 0, 0.1668, 0.5], ["Se", "4i", 0.2239, 0, 0.6849], ["Se", "8j", 0.2307, 0.3311, 0.6855]], "relaxed_in": "r²SCAN+rVV10", "before_relaxation": {"source": "a calculated one from the Alexandria database", "space_group": "C2/m", "cell": {"a": 7.345, "b": 12.721, "c": 8.717, "beta": 106.31}, "sites": [["Cs", "2a", 0, 0, 0], ["Cs", "4g", 0, 0.3344, 0], ["Tb", "2d", 0, 0.5, 0.5], ["Tm", "4h", 0, 0.1668, 0.5], ["Se", "4i", 0.2238, 0, 0.6839], ["Se", "8j", 0.2302, 0.3313, 0.6844]]}}, "values": {"formation_energy_eV_per_atom": -2.034, "energy_above_hull_meV_per_atom": 2, "band_gap_eV": 2.09, "gap_is_direct": false, "least_direct_gap_eV": 2.54, "density_g_per_cm3": 6.05, "volume_Å3_per_atom": 31.3, "magnetic_order_without_4f_moments": "none", "dimensions_of_bonding": 3, "is_polar": false, "nearest_neighbours_Å": {"Tm–Se": 2.84, "Tb–Se": 2.88, "Cs–Se": 3.54}, "neighbours": {"Cs1": "6 Se (2 at 3.54 and 4 at 3.56 Å)", "Cs2": "6 Se (2 at 3.54 and 4 at 3.56 Å)", "Tb": "6 Se (2 at 2.88 and 4 at 2.89 Å) [TbSe₆ octahedron, angles 86 to 94°]", "Tm": "6 Se (4 at 2.84 and 2 at 2.85 Å) [TmSe₆ octahedron, angles 86 to 94°]", "Se1": "2 Tm at 2.84 Å, 1 Tb at 2.88 Å and 3 Cs (1 at 3.54 and 2 at 3.56 Å)", "Se2": "2 Tm at 2.84 and 2.85 Å, 1 Tb at 2.89 Å and 3 Cs (1 at 3.54 and 2 at 3.56 Å)"}, "lowest_mixture_of_other_formulas": [{"formula": "CsTmSe2", "space_group": "R-3m", "share_of_atoms": 0.667, "formation_energy_eV_per_atom": -2.029, "structure_is_by_analogy": true}, {"formula": "CsTbSe2", "space_group": "P6_3/mmc", "share_of_atoms": 0.333, "formation_energy_eV_per_atom": -2.048, "structure_is_by_analogy": true}], "energy_above_that_mixture_meV_per_atom": 2}, "notes_on_the_results": {"notes": ["Through its 6 Se, Tb shares edges with 6 Tm. Through its 6 Se, Tm shares edges with 3 Tb and 3 Tm. That count leaves out Cs.", "No moments survive from a start with parallel spins.", "The band gap is indirect, from Γ to the zone-boundary point k = (0.5, 0.5, −0.5). The least direct gap lies at a point near k = (0.51, 0.3, −0.45). Here k is in the reciprocal axes of the conventional cell."], "on_the_method": {"known_error": "On compounds with a large volume per atom in our tests, it missed measured formation enthalpies by 0.06 eV per atom and volumes by 1.7% on average. Its competing phases and elements may have used any of our builds. Put on one zero, their energies agreed within 0.13 meV per atom in nine of ten, but about one magnetic run in fifty ended in another state."}}, "run_times": {"relaxation_and_ground_state": ["The learned potential PET-OMat, first guess at the structure, which DFT may not use (12 atoms): 8 s on 4 vCPUs (AMD EPYC).", "Our DFT code, r²SCAN+rVV10 single point (12 atoms, 30 k-points, spin-polarised): 29 s on 4 vCPUs (Intel Xeon).", "Our DFT code, r²SCAN+rVV10 single point (12 atoms, 100 k-points): 23 s on 16 vCPUs (Intel Xeon).", "Our DFT code, r²SCAN+rVV10 relaxation (12 atoms, 30 k-points, 5 steps): 12 s on 16 vCPUs (Intel Xeon).", "Our DFT code, r²SCAN+rVV10 single point with band energies, 3 runs (12 atoms, 24 k-points): from 10 s (bands at 52 k-points) to 21 s (bands at 68 k-points) on 16 vCPUs (Intel Xeon), summing to 46 s.", "Together these used 24 vCPU-minutes."]}}